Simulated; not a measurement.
{"formula": "UNpN2", "space_group": "R-3m", "property": "magnetic ground state among collinear orders", "method": {"name": "r²SCAN", "program": "dft", "known_error": "On compounds of Ce, Yb and the actinides in our tests, it told rightly whether a magnet has a net moment or is an antiferromagnet in 29 of 41, and gave moments to 30 of 43 that have no magnetic order."}, "notes": ["The moments are spins alone, and a site's is that within a sphere whose radius is about 0.4 of its atom's shortest bond.", "The values with spin–orbit coupling rest on a further run, with no atom moved and the spins started along c. All the others leave it out. A small change in an actinide's spin doesn't show that the coupling matters little.", "A partly filled 5f shell has several states in r²SCAN, and a calculation can end in one that is up to 0.1 eV per atom above the lowest, with another gap and another ranking of the magnetic orders. In our tests, r²SCAN's volumes for metals with moments on uranium, plutonium or americium ran from 6% too small to 15% too large. In our tests against measurement, r²SCAN bound U₂N₃ too strongly, by 0.12 to 0.15 eV per atom, though it had UN's formation energy right.", "The moments on uranium and neptunium are the spins alone, without the orbital moment, which opposes the spin and is usually as large or larger. The real moments on uranium and neptunium, and their order, may be quite different, and in many such metals they vanish.", "DFT can miss strong correlation in the 5f bands of uranium and neptunium, so the real states at the Fermi level may be quite different.", "r²SCAN can give a metal moments that are too large, or that the real one lacks, and can choose the wrong order."], "caution": "Some of these results are doubtful; see the notes after them.", "structure": {"cell": {"a": 3.48, "c": 16.873}, "sites": [["U", "3a", 0, 0, 0], ["Np", "3b", 0, 0, 0.5], ["N", "6c", 0, 0, 0.2542]], "relaxed_in": "r²SCAN", "starting_structure": "a calculated one from the Open Quantum Materials Database"}, "values": {"magnetic_order": "antiferromagnetic", "kind_of_order_is_decided_in_this_method": true, "net_moment_μB_per_formula_unit": 0.0, "site_moments_μB": {"U": [1.19, -1.19], "Np": [2.87, -2.87]}, "with_spin_orbit": {"sizes_of_spin_moments_μB": {"U": 0.93, "Np": 2.64}}, "without_it_on_the_same_k_points": {"sizes_of_spin_moments_μB": {"U": 1.19, "Np": 2.87}}, "list_of_orders": [{"order": "the ground state's order (spins opposed in 2/3 of the U–U pairs at 3.46 Å, 2/3 of the Np–Np pairs at 3.46 Å, 1/3 of the Np–U pairs at 3.49 Å and all at 4.91 Å)", "energy_meV_per_magnetic_atom": -8.5}, {"order": "Np opposed to U (spins opposed in none of the U–U pairs at 3.46 Å, none of the Np–Np pairs at 3.46 Å, all of the Np–U pairs at 3.49 Å and all at 4.91 Å)", "energy_meV_per_magnetic_atom": 0}, {"order": "spins opposed in none of the U–U pairs at 3.46 Å, none of the Np–Np pairs at 3.46 Å, half of the Np–U pairs at 3.49 Å and half at 4.91 Å", "energy_meV_per_magnetic_atom": 3.3}]}, "ground_state": {"method": "r²SCAN", "program": "dft", "energy_above_hull_meV_per_atom": 0}, "notes_on_the_results": {"notes": ["By their coarse meshes of k-points, the list's energies can be several meV off.", "Spins are opposed in 1/3 of the Np–U pairs at 3.46 Å and in 2/3 of the Np–Np pairs at 3.48 Å. The spins form alternating (012) layers, 2.8 Å apart. The pairs that N bridges at over 140° are Np–N–U at 4.90 Å (177°), all opposed.", "This is the lowest state found from ten collinear starts. The list's distances and energies, per U or Np atom, are from rougher runs with fewer k-points, on the structure relaxed from parallel spins. With the two compared states relaxed and with the full k-points, this state lies 14.6 meV per U or Np atom below the state that parallel spins led to. Some spins of a parallel start turned over by themselves, so there is no relaxed parallel state to compare with. The list leaves out further states, from +7.6 up.", "In its magnetic order, a distortion strains the crystal by up to 1.1%, which is averaged out in the structure that is given.", "Spin–orbit coupling takes the ground state's density of states at the Fermi level from 0.53 to 0.82 per eV per atom. So large a change may come from a sharp peak, and is then unreliable."]}}